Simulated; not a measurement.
{"material": "P2₁3 CoSi(110) on Fd-3m HfMo₂(110)", "family": "joints between two conductors", "design": {"substrate": "HfMo2", "film": "CoSi", "fit": 1}, "method": "One abrupt interface between two stoichiometric slabs in vacuum, at 0 K, with the film strained to the substrate. Indices are on the axes of each space group's standard setting. Each crystal was relaxed beforehand in r²SCAN+rVV10 in VASP. The learned potential PET-MAD ranked its faces and endings, and with D3 chose the arrangement, and but for magnetic metals and some other magnets set the film's thinning and inner displacements and each slab's far face, which DFT holds as they are. r²SCAN+rVV10 in our DFT code (PAW, 480 eV, dipole correction) relaxed up to 6 Å on each side of the interface, and the same atoms of each slab alone, for up to three pairs of endings. The values are those of the pair with the highest work of separation less the cost of its two cuts, which is the potential's less what the bare slabs gain in DFT.", "check_against_measurements": {"summary": "The works were compared with published values for 30 pairs. The 6 pairs of solid elements, whose values rest on estimated surface energies, were 0.27 J/m² off (root mean square), but the 24 of a metal on a carbide, nitride or boride, mostly measured as liquid drops and then raised by 28% (the median by which the solid metals' calculated surface energies exceed their liquids' measured surface tensions), were 1.3 J/m² too high on average, and their differences hardly beat predicting none (1.15 against 1.26 J/m²). The work functions of 41 faces, nearly all of elements, were 0.31 eV off, and 0.11 eV too low on average. Works between other compounds, and the distance, are unchecked. About a fifth of the library was added after this comparison: most of its magnets, ordered alloys and semimetals, every crystal of over 24 atoms, and those with Pr, Nd or a noble gas.", "properties": {"work of separation": {"bar": "missed, with an error in a change of 1.18 J/m², against a bar of 0.45 and 1.44 for predicting no change", "least_change_taken_as_resolved": "1.45 J/m²"}, "contact potential": {"bar": "missed, with an error in a change of 0.41 eV, against a bar of 0.30 and 0.82 for predicting no change", "least_change_taken_as_resolved": "0.45 eV"}}}, "warnings": ["Nothing tests how far the two crystals would react in time, or whether this interface could be grown. Other faces, endings or oxygen contents can give very different values."], "caution": "Some of these results are doubtful; see the notes after them.", "substrate": {"formula": "HfMo2", "space_group": "Fd-3m", "lattice_lengths_A": [7.535, 7.535, 7.535], "face": "(110)", "cells_in_the_ending": 1, "outer_planes_before_relaxing": "Hf₂Mo₂, Mo₂ at 1.3 Å, Hf₂Mo₂ at 2.7 Å", "on_the_relaxed_bare_face": "each element's outermost atom lies at a depth of 0.0 Å for Mo and 0.1 Å for Hf", "bare_work_function_eV": 4.1}, "film": {"formula": "CoSi", "space_group": "P2_13", "lattice_lengths_A": [4.376, 4.376, 4.376], "face": "(110)", "cells_in_the_ending": 1, "outer_planes_before_relaxing": "Si, CoSi at 0.6 Å, Co₂ at 1.4 Å, CoSi at 2.1 Å", "on_the_relaxed_bare_face": "each element's outermost atom lies at a depth of 0.0 Å for Si and 0.6 Å for Co", "note": "The lattice lengths are the unstrained crystal's, and the bare levels the strained film's.", "bare_work_function_eV": 5.09}, "fit": "3 cells of CoSi(110) on 2 of HfMo₂(110), with [1-11] along [001], in 80.3 Å² and 156 atoms; the film is strained by −0.6% and −0.6% in the plane and +0.6% along its normal", "values": {"work_of_separation_J_per_m2": 4.65, "shortest_distance_across_A": 2.34, "contact_potential_eV": 0.98}, "standard_errors": {}, "definitions": {"work_of_separation_J_per_m2": "The energy to part the interface into two relaxed slabs, with the film still strained.", "shortest_distance_across_A": "The shortest distance between an atom of the substrate and one of the film.", "contact_potential_eV": "The film's work function less the substrate's, on the bare faces that join."}, "search": ["the learned potential PET-MAD, with D3's dispersion, relaxed 32 placings of 3 pairs of endings, and has a work of separation of 4.91 J/m² for this one", "HfMo₂ ends, before relaxing and in one cell of its face, in Hf₂Mo₂, Mo₂ at 1.3 Å, Hf₂Mo₂ at 2.7 Å", "CoSi ends, before relaxing and in one cell of its face, in Si, CoSi at 0.6 Å, Co₂ at 1.4 Å, CoSi at 2.1 Å", "CoSi is chiral, and the search may have laid it in either hand"], "other_endings": ["in the same DFT with HfMo₂ ending in Mo₂, Hf₂Mo₂ at 1.3 Å, Mo₂ at 2.7 Å, which ranks 0.30 J/m² behind: contact potential +1.26 eV and work of separation 4.39 J/m², with a bare work function of 3.83 eV for HfMo₂ and Co–Mo nearest across (its joined cell's furthest atom, of Si, moved 1.85 Å; less sure, for a rearranged joined cell)", "in the same DFT with HfMo₂ ending in Mo, Hf₂Mo₂ at 1.3 Å, Mo₂ at 2.7 Å (the cut goes through a plane of Mo₂, and leaves it partly filled, with Mo), which ranks 0.54 J/m² behind: contact potential +0.96 eV and work of separation 4.14 J/m², with a bare work function of 4.12 eV for HfMo₂ and Co–Mo nearest across (its joined cell's furthest atom, of Mo, moved 0.59 Å)"], "bonding": "shortest distance across 2.34 Å (Si–Mo, the film's atom first); contacts within 1.17 times their covalent radii and 0.7 Å of both atoms' shortest: Si–Mo 14.9 per nm² at 2.34–2.91 Å, Co–Mo 12.5 per nm² at 2.38–3.13 Å, Co–Hf 12.5 per nm² at 2.58–3.29 Å, Si–Hf 14.9 per nm² at 2.64–3.22 Å", "structure": {"cell_A": [[0.0, 7.535, 0.0], [-10.656, 0.0, 0.0], [0.0, 0.0, 38.4]], "symbols": "Mo Mo Hf Hf Mo Mo Mo Mo Hf Hf Mo Mo Mo Mo Hf Hf Mo Mo Mo Mo Hf Hf Mo Mo Mo Mo Hf Hf Mo Mo Mo Mo Hf Hf Mo Mo Mo Mo Hf Hf Mo Mo Mo Mo Hf Hf Mo Mo Mo Mo Hf Hf Mo Mo Mo Mo Hf Hf Mo Mo Si Co Si Co Co Co Si Si Si Co Si Co Co Co Si Si Si Co Si Co Co Co Si Si Si Co Si Co Co Co Si Si Si Co Si Co Co Co Si Si Si Co Si Co Co Co Si Si Si Co Si Co Co Co Si Si Si Co Si Co Co Co Si Si Si Co Si Co Co Co Si Si Si Co Si Co Co Co Si Si Si Co Si Co Co Co Si Si Si Co Si Co Co Co Si Si", "substrate_atoms": 60, "positions_from_the_learned_potential_A": [[-2.65, 2.86, 6.75], [-5.32, 6.56, 6.75], [-2.66, 5.65, 7.91], [-5.32, 3.78, 7.92], [-3.99, 0.94, 7.84], [-1.33, 0.94, 7.85], [-5.32, 6.57, 9.2], [-2.66, 2.85, 9.2], [-5.33, 1.89, 10.51], [-2.66, 0.0, 10.51], [-1.33, 4.71, 10.53], [-3.99, 4.71, 10.53], [-2.66, 2.83, 11.84], [-5.33, 6.59, 11.84], [-2.66, 5.65, 13.17], [-5.33, 3.77, 13.17], [-4.0, 0.94, 13.17], [-1.33, 0.94, 13.17], [-5.34, 6.58, 14.47], [-2.68, 2.83, 14.46], [-5.33, 1.87, 15.81], [-2.66, 0.03, 15.8], [-1.34, 4.71, 15.73], [-4.03, 4.71, 15.83], [-2.64, 2.87, 17.12], [-5.34, 6.53, 17.13], [-2.63, 5.71, 18.35], [-5.28, 3.69, 18.52], [-3.97, 1.03, 18.46], [-1.41, 1.03, 18.6], [-7.98, 2.86, 6.75], [-10.65, 6.56, 6.75], [-7.99, 5.65, 7.91], [-10.65, 3.78, 7.92], [-9.32, 0.94, 7.84], [-6.66, 0.94, 7.85], [-10.65, 6.57, 9.2], [-7.99, 2.85, 9.2], [-10.66, 1.89, 10.51], [-7.99, 0.0, 10.51], [-6.66, 4.71, 10.53], [-9.32, 4.71, 10.53], [-7.99, 2.83, 11.84], [0.0, 6.59, 11.84], [-7.99, 5.65, 13.17], [0.0, 3.77, 13.17], [-9.32, 0.94, 13.17], [-6.66, 0.94, 13.17], [-10.64, 6.59, 14.45], [-7.98, 2.81, 14.51], [-10.65, 1.88, 15.81], [-8.0, 7.52, 15.86], [-6.69, 4.66, 15.88], [-9.28, 4.68, 15.82], [-8.0, 2.75, 17.28], [-10.63, 6.66, 16.99], [-8.13, 5.61, 18.62], [-0.0, 3.75, 18.22], [-9.35, 1.02, 18.8], [-6.53, 0.85, 18.37], [-1.7, 0.69, 31.65], [-7.35, 4.03, 31.08], [-9.45, 3.22, 31.1], [-0.82, 4.07, 30.43], [-0.01, 1.5, 30.26], [-9.24, 5.09, 29.51], [-2.12, 2.36, 29.75], [-7.8, 3.28, 29.0], [-10.48, 3.25, 28.63], [-9.11, 1.5, 28.03], [-0.58, 0.76, 28.06], [-2.65, 1.51, 27.38], [-8.87, 4.02, 27.14], [-0.36, 2.57, 26.49], [-0.36, 4.84, 26.5], [-9.58, 0.76, 25.93], [-1.59, 0.76, 25.54], [-7.33, 4.02, 24.94], [-9.46, 3.26, 24.95], [-0.88, 4.01, 24.34], [-10.63, 1.49, 24.07], [-9.22, 5.09, 23.43], [-2.15, 2.3, 23.41], [-7.78, 3.28, 22.76], [-10.44, 3.21, 22.52], [-9.09, 1.5, 21.78], [-0.55, 0.72, 21.77], [-2.66, 1.52, 21.19], [-8.93, 4.01, 21.0], [-0.41, 2.53, 20.45], [-0.43, 4.71, 20.63], [-0.14, 6.53, 19.31], [-5.25, 3.2, 31.65], [-0.24, 6.54, 31.08], [-2.35, 5.74, 31.1], [-4.37, 6.58, 30.43], [-3.57, 4.01, 30.26], [-2.13, 0.07, 29.51], [-5.67, 4.87, 29.75], [-0.69, 5.79, 29.0], [-3.37, 5.76, 28.63], [-2.01, 4.01, 28.03], [-4.13, 3.28, 28.06], [-6.2, 4.02, 27.38], [-1.77, 6.53, 27.14], [-3.91, 5.08, 26.49], [-3.91, 7.35, 26.5], [-2.48, 3.27, 25.93], [-5.14, 3.27, 25.54], [-0.22, 6.54, 24.97], [-2.36, 5.78, 24.97], [-4.44, 6.55, 24.33], [-3.55, 4.01, 24.09], [-2.13, 0.06, 23.42], [-5.7, 4.84, 23.38], [-0.68, 5.79, 22.9], [-3.34, 5.76, 22.55], [-2.05, 3.99, 21.99], [-4.21, 3.21, 21.75], [-6.24, 4.12, 21.1], [-1.73, 6.5, 21.06], [-3.88, 5.04, 20.49], [-3.76, 7.29, 20.51], [-2.55, 3.23, 19.66], [-8.8, 5.71, 31.65], [-3.8, 1.52, 31.08], [-5.9, 0.71, 31.1], [-7.92, 1.55, 30.43], [-7.12, 6.53, 30.26], [-5.68, 2.58, 29.51], [-9.22, 7.39, 29.75], [-4.24, 0.76, 29.0], [-6.93, 0.73, 28.63], [-5.56, 6.53, 28.03], [-7.68, 5.79, 28.06], [-9.75, 6.53, 27.38], [-5.32, 1.51, 27.14], [-7.46, 0.06, 26.49], [-7.47, 2.33, 26.5], [-6.03, 5.78, 25.93], [-8.69, 5.78, 25.54], [-3.79, 1.51, 24.95], [-5.92, 0.76, 24.94], [-7.98, 1.52, 24.29], [-7.09, 6.54, 24.07], [-5.7, 2.58, 23.38], [-9.23, 7.36, 23.37], [-4.27, 0.79, 22.8], [-6.91, 0.79, 22.44], [-5.53, 6.56, 21.92], [-7.69, 5.76, 21.75], [-9.73, 6.5, 21.26], [-5.36, 1.49, 20.85], [-7.49, 0.08, 20.42], [-7.55, 2.59, 19.94], [-5.72, 6.15, 19.66]], "relaxed_positions_A": [[-2.65, 2.86, 6.75], [-5.32, 6.56, 6.75], [-2.66, 5.65, 7.91], [-5.32, 3.78, 7.92], [-3.99, 0.94, 7.84], [-1.33, 0.94, 7.85], [-5.32, 6.57, 9.2], [-2.66, 2.85, 9.2], [-5.33, 1.89, 10.51], [-2.66, 0.0, 10.51], [-1.33, 4.71, 10.53], [-3.99, 4.71, 10.53], [-2.66, 2.83, 11.84], [-5.33, 6.59, 11.84], [-2.66, 5.65, 13.17], [-5.33, 3.77, 13.17], [-4.0, 0.94, 13.17], [-1.33, 0.94, 13.17], [-5.34, 6.58, 14.49], [-2.67, 2.83, 14.48], [-5.34, 1.88, 15.85], [-2.65, 0.03, 15.83], [-1.34, 4.72, 15.76], [-4.01, 4.72, 15.85], [-2.62, 2.85, 17.15], [-5.32, 6.54, 17.18], [-2.63, 5.73, 18.39], [-5.28, 3.68, 18.55], [-3.97, 1.03, 18.47], [-1.39, 1.04, 18.6], [-7.98, 2.86, 6.75], [-10.65, 6.56, 6.75], [-7.99, 5.65, 7.91], [-10.65, 3.78, 7.92], [-9.32, 0.94, 7.84], [-6.66, 0.94, 7.85], [-10.65, 6.57, 9.2], [-7.99, 2.85, 9.2], [-10.66, 1.89, 10.51], [-7.99, 0.0, 10.51], [-6.66, 4.71, 10.53], [-9.32, 4.71, 10.53], [-7.99, 2.83, 11.84], [0.0, 6.59, 11.84], [-7.99, 5.65, 13.17], [0.0, 3.77, 13.17], [-9.32, 0.94, 13.17], [-6.66, 0.94, 13.17], [-10.64, 6.6, 14.47], [-7.98, 2.83, 14.54], [-10.64, 1.87, 15.83], [-7.98, 7.53, 15.88], [-6.66, 4.67, 15.89], [-9.28, 4.7, 15.85], [-7.96, 2.76, 17.31], [-10.62, 6.64, 17.03], [-8.13, 5.64, 18.64], [0.02, 3.75, 18.24], [-9.37, 1.03, 18.94], [-6.55, 0.85, 18.42], [-1.71, 0.69, 31.74], [-7.36, 4.03, 31.16], [-9.46, 3.23, 31.19], [-0.83, 4.07, 30.52], [-0.02, 1.51, 30.34], [-9.24, 5.1, 29.6], [-2.13, 2.37, 29.83], [-7.81, 3.28, 29.08], [-10.49, 3.25, 28.72], [-9.12, 1.51, 28.12], [-0.59, 0.77, 28.14], [-2.66, 1.52, 27.47], [-8.88, 4.02, 27.22], [-0.37, 2.57, 26.58], [-0.37, 4.84, 26.59], [-9.59, 0.76, 26.01], [-1.6, 0.76, 25.62], [-7.33, 4.03, 25.01], [-9.46, 3.26, 25.03], [-0.89, 4.01, 24.41], [-10.64, 1.48, 24.13], [-9.24, 5.08, 23.48], [-2.15, 2.3, 23.48], [-7.79, 3.28, 22.83], [-10.46, 3.21, 22.58], [-9.1, 1.51, 21.76], [-0.58, 0.73, 21.85], [-2.68, 1.53, 21.23], [-8.94, 4.01, 21.06], [-0.41, 2.51, 20.5], [-0.44, 4.69, 20.66], [-0.16, 6.53, 19.36], [-5.26, 3.2, 31.74], [-0.25, 6.54, 31.16], [-2.36, 5.74, 31.19], [-4.38, 6.58, 30.52], [-3.58, 4.02, 30.34], [-2.14, 0.07, 29.6], [-5.68, 4.88, 29.83], [-0.7, 5.79, 29.08], [-3.38, 5.76, 28.72], [-2.01, 4.02, 28.12], [-4.14, 3.28, 28.14], [-6.21, 4.03, 27.47], [-1.78, 6.54, 27.22], [-3.92, 5.09, 26.58], [-3.92, 7.35, 26.59], [-2.48, 3.27, 26.01], [-5.15, 3.27, 25.62], [-0.22, 6.54, 25.05], [-2.37, 5.78, 25.04], [-4.45, 6.55, 24.4], [-3.56, 4.01, 24.15], [-2.14, 0.06, 23.47], [-5.7, 4.85, 23.45], [-0.69, 5.78, 22.97], [-3.35, 5.76, 22.6], [-2.06, 3.98, 22.03], [-4.23, 3.2, 21.79], [-6.27, 4.14, 21.13], [-1.71, 6.48, 21.11], [-3.89, 5.04, 20.54], [-3.74, 7.29, 20.53], [-2.55, 3.25, 19.71], [-8.81, 5.71, 31.74], [-3.81, 1.52, 31.16], [-5.91, 0.72, 31.19], [-7.93, 1.56, 30.52], [-7.13, 6.53, 30.34], [-5.69, 2.58, 29.6], [-9.23, 7.39, 29.83], [-4.25, 0.77, 29.08], [-6.93, 0.74, 28.72], [-5.57, 6.53, 28.12], [-7.69, 5.79, 28.14], [-9.76, 6.54, 27.47], [-5.33, 1.51, 27.22], [-7.47, 0.06, 26.58], [-7.47, 2.33, 26.59], [-6.04, 5.78, 26.01], [-8.7, 5.78, 25.62], [-3.79, 1.51, 25.01], [-5.93, 0.76, 25.01], [-7.99, 1.53, 24.36], [-7.1, 6.54, 24.12], [-5.71, 2.58, 23.42], [-9.22, 7.37, 23.44], [-4.27, 0.79, 22.86], [-6.92, 0.8, 22.49], [-5.53, 6.57, 21.97], [-7.69, 5.77, 21.83], [-9.72, 6.52, 21.29], [-5.35, 1.46, 20.85], [-7.5, 0.08, 20.46], [-7.54, 2.63, 19.98], [-5.74, 6.13, 19.74]], "largest_force_eV_per_A": 0.046}, "notes_on_the_results": {"warnings": ["The joined cell has rearranged, moving an atom of Si in CoSi by 2.2 Å, and another search could end elsewhere.", "The crystals have begun to react or mix, and the values include that. These atoms have lost at least half of their shortest bonds to their own crystal, and are bonded to the other: 1 Si of CoSi (from Co to Mo)."]}, "run_times": ["structure search with the learned potential PET-MAD and D3 (156 atoms): 389 s on 16 vCPUs (AMD EPYC).", "r²SCAN+rVV10 relaxation of a slab in our DFT code, 7 runs (60 to 156 atoms): 125 to 914 s each on 16 vCPUs (AMD EPYC, Intel Xeon).", "r²SCAN+rVV10 single point of a slab in our DFT code, 7 runs (60 to 156 atoms): 76 to 534 s each on 16 vCPUs (AMD EPYC, Intel Xeon)."]}